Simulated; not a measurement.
{"formula": "Ce2Zn5Sn", "space_group": "Cmcm", "property": "plasma frequency and Fermi velocity", "method": {"name": "r²SCAN", "program": "The DFT code and BoltzTraP2 26.3.1", "known_error": "In our tests on 28 metals, its plasma frequencies missed the measured ones by 13% in the median and were mostly too high, most of all in the magnets Fe and FeSn, at 1.7 and 2.6 times the measured."}, "notes": ["BoltzTraP2 interpolated the bands from 770 irreducible k-points. The sums over the Fermi surface are at 300 K, without spin–orbit coupling. The plasma frequency is Drude's, unscreened. All electrons are taken to have one mean free path λ, which isn't calculated. Correlations that make electrons heavier are left out.", "These are the figures of the magnetic order that is given, and can change much with that order.", "Where Ce's 4f states lie at the Fermi level, their correlation can make the real velocity and plasma frequency far lower.", "The remaining notes are on the crystal's structure and ground state.", "r²SCAN leaves the 4f electron of trivalent Ce at the Fermi level, which can make an insulator a metal. A partly filled 4f shell has several states in r²SCAN, and a calculation can end in one that is up to 0.1 eV per atom above the lowest.", "r²SCAN can give a metal moments that are too large, or that the real one lacks, and can choose the wrong order."], "structure": {"cell": {"a": 4.488, "b": 16.499, "c": 9.027}, "sites": [["Ce", "4a", 0, 0, 0], ["Ce", "4c", 0, 0.2063, 0.25], ["Zn", "4c", 0, 0.3952, 0.25], ["Zn", "8f", 0, 0.186, 0.6093], ["Zn", "8f", 0, 0.3421, 0.5145], ["Sn", "4c", 0, 0.5565, 0.25]], "relaxed_in": "r²SCAN", "starting_structure": "a measured one from the Crystallography Open Database"}, "values": {"plasma_frequency_eV": 2.38, "rms_fermi_velocity_1e5_m_per_s": 2.79, "resistivity_times_mean_free_path_1e-16_ohm_m2": 29.0, "lowest_plasma_frequency_eV": 1.5, "highest_plasma_frequency_eV": 3.26, "resistivity_times_mean_free_path_along_best_axis_1e-16_ohm_m2": 16.8, "resistivity_times_mean_free_path_along_worst_axis_1e-16_ohm_m2": 60.8, "spin_polarisation_of_current_percent": -27}, "ground_state": {"method": "r²SCAN", "program": "dft", "energy_above_hull_meV_per_atom": 0, "magnetic_order": "ferromagnetic"}, "notes_on_the_results": {"notes": ["The plasma frequency is 3.26 eV along a, 2.02 along c and 1.50 along b, with a root mean square of 2.38.", "The resistivity times λ is 16.8 × 10⁻¹⁶ Ω m² along a, 36.5 along c and 60.8 along b, with a harmonic mean of 29.0.", "The mean plasma frequency is 1.43 eV for the majority spin and 1.90 eV for the minority spin, which add in squares. In these sums the two spins have 0.37 and 0.21 states per eV and atom, with root-mean-square velocities of 2.10 and 3.71 × 10⁵ m/s. With one relaxation time, the current's spin polarisation is 27%, in favour of the minority spin."]}, "run_times": {"this_property": ["r²SCAN single point with band energies, 7 runs (16 atoms, 288 k-points, spin-polarised): from 10 min (bands at 120 k-points) to 15 min (bands at 320 k-points) on 16 vCPUs, summing to 83 min.", "BoltzTraP2, band interpolation and Boltzmann transport, 4 runs (16 atoms): from 4 s (17 bands, 64 irreducible k-points) to 9 s (17 bands, 770 irreducible k-points) on 4 vCPUs (Intel Xeon), summing to 22 s.", "Together these used 22 vCPU-hours."]}}